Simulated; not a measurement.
{"formula": "Ca2Co5Si4", "space_group": "Fmmm", "property": "plasma frequency and Fermi velocity", "method": {"name": "r²SCAN", "program": "The DFT code and BoltzTraP2 26.3.1", "known_error": "In our tests on 28 metals, its plasma frequencies missed the measured ones by 13% in the median and were mostly too high, most of all in the magnets Fe and FeSn, at 1.7 and 2.6 times the measured."}, "notes": ["BoltzTraP2 interpolated the bands from 791 irreducible k-points. The sums over the Fermi surface are at 300 K, without spin–orbit coupling. The plasma frequency is Drude's, unscreened. All electrons are taken to have one mean free path λ, which isn't calculated. Correlations that make electrons heavier are left out.", "These are the figures of the magnetic order that is given, and can change much with that order.", "The remaining notes are on the crystal's structure and ground state.", "r²SCAN puts the magnetic metals Cr, Fe and Co too low in energy beside many of their compounds, so one that has been made can seem unstable, most of all where that element is among its competing phases.", "r²SCAN can give a metal moments that are too large, or that the real one lacks, and can choose the wrong order."], "structure": {"cell": {"a": 5.427, "b": 9.532, "c": 12.526}, "sites": [["Ca", "8i", 0, 0, 0.3674], ["Co", "4a", 0, 0, 0], ["Co", "8e", 0.25, 0.25, 0], ["Co", "8f", 0.25, 0.25, 0.25], ["Si", "16m", 0, 0.1526, 0.1311]], "relaxed_in": "r²SCAN", "starting_structure": "a calculated one from the Alexandria database"}, "values": {"plasma_frequency_eV": 2.66, "rms_fermi_velocity_1e5_m_per_s": 3.63, "resistivity_times_mean_free_path_1e-16_ohm_m2": 29.2, "lowest_plasma_frequency_eV": 1.42, "highest_plasma_frequency_eV": 4.08, "resistivity_times_mean_free_path_along_best_axis_1e-16_ohm_m2": 14.3, "resistivity_times_mean_free_path_along_worst_axis_1e-16_ohm_m2": 80.3}, "ground_state": {"method": "r²SCAN", "program": "dft", "energy_above_hull_meV_per_atom": 83, "magnetic_order": "antiferromagnetic"}, "notes_on_the_results": {"notes": ["The plasma frequency is 4.08 eV along c, 1.58 along a and 1.42 along b, with a root mean square of 2.66. On their own k-mesh, these sums have 0.30 states per eV and atom at the Fermi level.", "The resistivity times λ is 14.3 × 10⁻¹⁶ Ω m² along c, 48.9 along a and 80.3 along b, with a harmonic mean of 29.2."]}, "run_times": {"this_property": ["r²SCAN single point with band energies, 9 runs (22 atoms, 320 k-points, spin-polarised): from 72 s (bands at 128 k-points) to 2.6 min (bands at 320 k-points) on 16 vCPUs, summing to 15 min.", "BoltzTraP2, band interpolation and Boltzmann transport, 4 runs (22 atoms, 16 bands): from 3 s (48 irreducible k-points) to 9 s (791 irreducible k-points) on 4 vCPUs (AMD EPYC), summing to 19 s.", "Together these used 4.0 vCPU-hours."]}}